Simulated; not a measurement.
{"formula": "BaCu4S3", "space_group": "Cmcm", "property": "Seebeck coefficient against doping and temperature", "of": {"carriers": "electrons"}, "method": {"name": "Boltzmann equation at a constant relaxation time, on r²SCAN's bands with spin–orbit coupling", "program": "The DFT code and BoltzTraP2 26.3.1", "known_error": "In our tests on 18 doped crystals with gaps under 1 eV in r²SCAN, it missed 76 measured coefficients by 24 μV/K in the median, and nine in ten by under 100. Our checks add no k-points between the lines that a note describes, so a value can occasionally be off by several times what they show, above all where many bands cross near an edge, as in a supercell."}, "notes": ["The undoped values hang on the gap, and the coefficient above all on the assumption that electrons and holes have the same relaxation time.", "Each mass is that of one parabolic band with as many electrons and the same conductivity or Seebeck coefficient. Those are of the electrons alone, and count the undoped crystal's own among them.", "The values without an axis are for grains of all orientations side by side.", "While one sign of carrier conducts, the coefficient depends on how the relaxation time changes with energy, and not on its length. The second set of values has scattering in proportion to the density of states, which in doped crystals missed measurements by more, nearly always falling short, and sometimes had the wrong sign.", "The highest power factor is sought among the dopings of 10¹⁷ to 10²¹ per cm³ that give the coefficient the carriers' own sign, and leave the Fermi level within 0.5 eV of the gap.", "Doping only moves the Fermi level in the static crystal's bands, which is crude at 10²¹ per cm³. Phonon drag and polarons are left out, and whether the crystal can be so doped or so heated isn't calculated.", "The remaining notes are on the crystal's structure and ground state.", "r²SCAN puts Cu's and Ag's filled d levels too high, so such a compound's gap is typically 0.6 to 1.1 eV too narrow, and can close."], "caution": "Some of these results are doubtful; see the notes after them.", "structure": {"cell": {"a": 3.93, "b": 14.476, "c": 10.099}, "sites": [["Ba", "4c", 0, 0.2544, 0.25], ["Cu", "8f", 0, 0.092, 0.5218], ["Cu", "8f", 0, 0.5026, 0.1267], ["S", "4c", 0, 0.9422, 0.25], ["S", "8f", 0, 0.3504, 0.5513]], "relaxed_in": "r²SCAN", "starting_structure": "a measured one from the Crystallography Open Database"}, "values": {"net_doping_per_cm3": [1e+18, 1e+19, 1e+20, 1e+21], "seebeck_coefficient_microvolt_per_K": {"300 K": [-319, -170, -52, null], "600 K": [-61, -187, -99, null], "900 K": [-33, -88, -134, null]}, "seebeck_coefficient_with_scattering_by_density_of_states_microvolt_per_K": {"300 K": [-290, null, -22, null], "600 K": [-176, -172, -49, null], "900 K": [-132, -139, -75, null]}, "seebeck_coefficient_by_axis_microvolt_per_K": {"a": {"300 K": [-257, -170, -52, null], "600 K": [151, -86, -99, null], "900 K": [153, 88, -120, null]}, "b": {"300 K": [-337, -170, -50, null], "600 K": [-186, -219, -94, null], "900 K": [-156, -176, -128, null]}, "c": {"300 K": [null, null, -52, null], "600 K": [-240, -232, -101, null], "900 K": [-201, -209, -143, null]}}, "conductivity_over_relaxation_time_1e18_per_ohm_m_s": {"300 K": [0.092, 0.83, 6.8, null], "600 K": [0.56, 0.93, 6.5, null], "900 K": [1.7, 1.9, 6.1, null]}, "conductivity_over_relaxation_time_by_axis_1e18_per_ohm_m_s": {"a": {"300 K": [0.073, 0.62, 5.1, null], "600 K": [0.73, 0.82, 4.9, null], "900 K": [2.4, 2.2, 4.7, null]}, "b": {"300 K": [0.057, 0.52, 4.2, null], "600 K": [0.28, 0.56, 4.0, null], "900 K": [0.83, 0.99, 3.7, null]}, "c": {"300 K": [null, 1.3, 11, null], "600 K": [0.66, 1.4, 10, null], "900 K": [2.0, 2.5, 10, null]}}, "undoped_seebeck_coefficient_microvolt_per_K": {"300 K": -59, "600 K": -31, "900 K": -26}, "undoped_seebeck_coefficient_with_scattering_by_density_of_states_microvolt_per_K": {"300 K": -279, "600 K": -168, "900 K": -131}, "undoped_seebeck_coefficient_by_axis_microvolt_per_K": {"a": {"300 K": null, "600 K": 181, "900 K": 160}, "b": {"300 K": -249, "600 K": -170, "900 K": -152}, "c": {"300 K": null, "600 K": -233, "900 K": -200}}, "undoped_conductivity_over_relaxation_time_1e18_per_ohm_m_s": {"300 K": 0.033, "600 K": 0.54, "900 K": 1.7}, "undoped_conductivity_over_relaxation_time_by_axis_1e18_per_ohm_m_s": {"a": {"300 K": 0.045, "600 K": 0.75, "900 K": 2.4}, "b": {"300 K": 0.016, "600 K": 0.26, "900 K": 0.81}, "c": {"300 K": null, "600 K": 0.61, "900 K": 2.0}}, "undoped_carriers_of_each_sign_per_cm3": {"300 K": 2.3e+17, "600 K": 4.4e+18, "900 K": 1.6e+19}, "fermi_level_above_the_conduction_band_bottom_eV": {"300 K": [-0.04, 0.03, 0.2, null], "600 K": [-0.05, 0.0, 0.18, null], "900 K": [-0.04, -0.01, 0.16, null]}, "conductivity_mass_in_electron_masses": {"300 K": [0.33, 0.34, 0.42, null], "600 K": [0.37, 0.38, 0.44, null], "900 K": [0.42, 0.42, 0.47, null]}, "seebeck_mass_in_electron_masses": {"300 K": [0.34, 0.34, 0.38, null], "600 K": [0.35, 0.36, 0.39, null], "900 K": [0.38, 0.38, 0.4, null]}, "highest_power_factor_over_relaxation_time_1e10_W_per_m_K2_s": {"300 K": 2.5, "600 K": 6.6, "900 K": 11}, "doping_at_that_power_factor_per_cm3": {"300 K": 2e+19, "600 K": 6e+19, "900 K": 2e+20}, "seebeck_coefficient_at_that_power_factor_microvolt_per_K": {"300 K": -131, "600 K": -123, "900 K": -114}, "gap_of_these_bands_eV": 0.19}, "ground_state": {"method": "r²SCAN", "program": "dft", "energy_above_hull_meV_per_atom": 9, "magnetic_order": "none"}, "notes_on_the_results": {"notes": ["The undoped crystal's own electrons and holes change the coefficient by 10 μV/K or more up to 10¹⁸ per cm³ at 300 K, up to 10¹⁹ at 600 K and up to 10¹⁹ at 900 K, and the second set's often at heavier doping and lower temperature too. Those values hang on the gap, and on giving electrons and holes the same relaxation time. r²SCAN usually makes a gap too narrow. HSE06 gives these bands a gap of 0.88 eV.", "The bands have a gap of 0.19 eV, against a gap of 0.19 eV without spin–orbit coupling.", "Within 0.3 eV of their bottom, the conduction bands have minima at the zone-boundary point k = (0, 1, 0) (one valley). Here k is in the reciprocal axes of the conventional cell. Valleys with a barrier of under 15 meV between them count as one. Where two bands cross, the interpolation can make the crossing look like a valley.", "The sums count the calculated bands' states within 1.2 eV of the band edges, with BoltzTraP2's limit on the Fermi function's argument (fd._FD_XMAX) set to 60. For the second set, our script finds the mean squared velocity at each energy in bins of 0.005 meV, on up to eight randomly shifted k-meshes.", "BoltzTraP2 interpolated the bands from 362 k-points that symmetry leaves distinct, and misses further points near the edges by about 1 meV. The crystal's lattice planes lie up to 10.1 Å apart, so each k-point near a band edge was put on a line of 12 across the zone, at right angles to those planes. As a check, the sums were repeated with lines of half as many, and with a Fourier series that is smoother from one line to the next, and on a coarser mesh of the interpolated bands, each time with other random shifts. That changes the given tables of Seebeck coefficients and conductivities by 5% or less, with a coefficient's size taken as at least 86 μV/K and at most 500. Any that it changes by over 5%, or doesn't give, is null, as is an axis's coefficient wherever its conductivity is. So is any mass or power factor that rests on one, or itself changes by over 10%, or whose best doping isn't settled.", "A Seebeck coefficient is also null where the Fermi level would lie over 0.5 eV beyond the gap, which wasn't calculated."]}, "run_times": {"this_property": ["r²SCAN+SOC single point with band energies, 5 runs (16 atoms, 81 k-points): from 33 s (bands at 34 k-points) to 2.6 min (bands at 106 k-points) on 16 vCPUs, summing to 7.1 min.", "BoltzTraP2, band interpolation and Boltzmann transport, 4 runs (16 atoms, 11 bands): from 8 s to 19 s (both of those: 362 irreducible k-points) on 4 vCPUs (AMD EPYC), summing to 48 s.", "BoltzTraP2, band interpolation and search for valleys (16 atoms, 11 bands, 155 irreducible k-points): 2 s on 4 vCPUs (AMD EPYC).", "Together these used 1.9 vCPU-hours."]}}